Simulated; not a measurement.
{"film": "amorphous In–Ga–Zn oxide (In:Ga:Zn = 1:3:2)", "defect": "an added water molecule", "method": "Plane-wave PAW DFT in our DFT code, at the one k-point (¼, ¼, ¼) and at the film's own fixed lattice. r²SCAN found the structures, with the middle of a smooth cutoff at 330 eV in the searches and then at 540 eV. HSE06, DD-PBE0 and HISS are single points at those structures, at 510 eV. DD-PBE0 has 1/ε∞ = 0.294 of exact exchange, by the film's calculated ε∞, and HISS is a double range-separated hybrid. An even number of electrons was relaxed without spin, and then tested for a lower magnetic state in r²SCAN, but not in the hybrids. \"HSE06, relaxed\" is no single point, but has each structure converged again in HSE06. At each charge DFT relaxed starting structures about the site. Where a first round of those gave a form of the wanted sort, with an even number of electrons, a learned potential proposed more. The lowest form of that sort was taken, which needn't be the lowest in the cell. Where hops were searched, it then settled, step by step, into any lower minimum that it reaches with its charge kept, either over less than 0.2 eV or, if that minimum is no hop away, by a way no higher than its lowest hop. The film wasn't annealed about it. Only the neutral molecule was searched, whole or split into two hydroxyls. For those, each H in turn was also tried on every O within 6 Å of the chosen one, so they needn't be neighbours. The first starts lay within about 3.5 Å of the chosen O, and were followed wherever they relaxed to. No dispersion correction was added, which would lower a molecule's energy in the film. Its turning and rattling are treated as harmonic vibrations, which is crude in a wide void. A formation energy counts from the free molecule at rest. A site that has no such form, as one that traps nothing, has no value. Two sites that lead to one form count once. Each quantity is over the sites that have it in all the methods shown, if there are at least four, and a method that lacks over a fifth of its sites isn't shown. Any groups are by the metals about the defect's anion, or for a level or a filling about the O that was taken out.", "film's_making": "The film is modelled by 8 cubic, periodic and stoichiometric cells of 168 atoms, with no surface and no hydrogen of their own. A learned potential cooled each from a melt, at 10 K/ps from 1,900 to 700 K, at no pressure. r²SCAN relaxed the cells to zero pressure, though a cube keeps a shear stress of about 1 GPa, and aged them: it put a vacancy (neutral, and +2) or a proton at each O, or a hydride beside each metal atom, relaxed, undid that and relaxed again, and kept any form that was over 0.04 eV lower with no O–O or metal–metal bond. A wider search can still find lower ones. A sputtered or ALD film isn't made so, and its structure may differ.", "known_errors": {"levels": "At 30 sites of ten such defects in three compositions, r²SCAN's search was repeated with up to twice the starts and other random shakes. Of their 55 forms, 51 kept their energy within 0.05 eV. The other four differed by 0.3 to 0.5 eV (20 to 35% of r²SCAN's mean gap), two each way, so a search can miss a lower form. In cells four times as large, relaxed again in r²SCAN at the lower cutoff and with no new search, 55 formation energies moved by 0.13 eV, and 39 levels by 0.12 (root mean squares; both about 9% of that gap). Those of charged added O, of two holes and of two trapped electrons moved by up to 0.5. At the same structures, 16 r²SCAN levels differed in VASP by 0.04 eV, and 47 formation energies by 0.08 (root mean squares; 3 and 6% of that gap)."}, "lab_check": {"levels": "No energy or level of this defect in an amorphous film was compared with a measurement, so those and their trends with composition are unchecked. In crystals, the enthalpies of making Zn(OH)₂, GaOOH and In(OH)₃ from their metals' oxides and water vapour were compared with measured ones, at 298 K and with r²SCAN's harmonic modes. HSE06's were 20% off (0.14 eV for each H₂O; a root mean square), within our bar of 0.2 eV, DD-PBE0's 19%, HISS's 18% and r²SCAN's 6%. HSE06's changes between metals were off by 97% of the measured changes (0.2 eV), which misses our bar of 50%, mostly as it binds GaOOH's water too weakly. The other hybrids' were about as far off, and r²SCAN's by 25%."}, "density_g/cm³": 5.48, "sites": "8 in 8 cells, each an O that was chosen beside its cell's widest void", "mean_gap_eV": {"r²SCAN": 1.67, "HSE06": 2.83, "DD-PBE0": 3.97, "HISS": 3.77, "HSE06, relaxed": 2.89}, "the formation energy at charge 0, as two hydroxyls, in eV": {"sites": 8, "mean": {"r²SCAN": -1.14, "HSE06": -0.77, "DD-PBE0": -0.8, "HISS": -0.83, "HSE06, relaxed": -0.77}, "standard_deviation": {"r²SCAN": 0.28, "HSE06": 0.28, "DD-PBE0": 0.29, "HISS": 0.35, "HSE06, relaxed": 0.28}, "least": {"r²SCAN": -1.5, "HSE06": -1.17, "DD-PBE0": -1.25, "HISS": -1.4, "HSE06, relaxed": -1.18}, "most": {"r²SCAN": -0.79, "HSE06": -0.4, "DD-PBE0": -0.38, "HISS": -0.25, "HSE06, relaxed": -0.43}}, "the formation energy at charge 0, as a whole molecule, in eV": {"sites": 8, "mean": {"r²SCAN": -0.62, "HSE06": -0.27, "DD-PBE0": -0.3, "HISS": -0.33, "HSE06, relaxed": -0.28}, "standard_deviation": {"r²SCAN": 0.2, "HSE06": 0.2, "DD-PBE0": 0.2, "HISS": 0.22, "HSE06, relaxed": 0.2}, "least": {"r²SCAN": -0.84, "HSE06": -0.49, "DD-PBE0": -0.52, "HISS": -0.58, "HSE06, relaxed": -0.49}, "most": {"r²SCAN": -0.17, "HSE06": 0.16, "DD-PBE0": 0.13, "HISS": 0.09, "HSE06, relaxed": 0.16}}, "the energy of the lowest two hydroxyls over the lowest whole molecule's, in eV": {"sites": 8, "mean": {"r²SCAN": -0.53, "HSE06": -0.49, "DD-PBE0": -0.5, "HISS": -0.5, "HSE06, relaxed": -0.49}, "standard_deviation": {"r²SCAN": 0.41, "HSE06": 0.42, "DD-PBE0": 0.44, "HISS": 0.51, "HSE06, relaxed": 0.42}, "least": {"r²SCAN": -1.33, "HSE06": -1.33, "DD-PBE0": -1.38, "HISS": -1.5, "HSE06, relaxed": -1.34}, "most": {"r²SCAN": -0.16, "HSE06": -0.07, "DD-PBE0": -0.04, "HISS": 0.09, "HSE06, relaxed": -0.09}}}